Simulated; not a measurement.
{"material": "amorphous SiO₂/largely crystalline HfO₂ with an oxide layer of 75% Po and 25% La", "family": "dipole layers between amorphous silica and largely crystalline hafnia", "design": {"dopant": "La", "codopant": "Po", "share": 75}, "added_cations_1e14_per_cm2": {"La": 1.81, "Po": 5.44}, "method": "Learned potentials made this structure. NEP89 quenched the two films, and PET-MAD relaxed them, and then, with every mass set to 25 u, melted the middle of the stack at 5000 K, held it at 3200 K for 4.5 ps, cooled it to 1400 K in 9 ps and then to 100 K, and relaxed it. r²SCAN at 500 eV (PAW, Γ point, dipole correction) then relaxed it for up to 12 steps, towards 0.12 eV/Å. Atoms tagged 0 stayed where the potentials put them, and those tagged 2 moved as one body. The undoped stacks' and crystalline oxides' values were calculated beforehand in the DFT code, with the same PAW files. A threshold shift is the vacuum step of a blank, which is the same stack with a layer of HfO₂, less this stack's.", "check_against_measurements": "This method missed its check: for six elements, differences between mean shifts were 0.32 V off, where 0.25 was allowed and predicting no change gives 0.44. That supports a large change's direction, and not its size. The other quantities are unchecked. No measured shift was compared for Po.", "limits": "There is no silicon channel, gate metal or fixed charge, and the layer was put at the interface by hand. The potentials have no explicit long-range electrostatics. PET-MAD's energies favour large dipoles more than r²SCAN's do, so it probably exaggerates differences between layers. The slab's free faces can set its gap. The melt's height is fixed by an assumed volume for each oxide, which the added thickness mostly repeats.", "note": "This is one small glass. Its step scatters from glass to glass by 0.6 to 1.2 V, depending on the layer, so only the mean of many is a prediction. A state's shares are as the DFT code divides it among the atoms, and another division would give other shares.", "zero_of_the_shifts": "The blank only adds HfO₂ to HfO₂, which should shift nothing, yet its vacuum step lies 0.26 ± 0.05 V from that of the stack with no layer, for an unknown cause. So the zero of these shifts is unsure by about that much, and those from the blank were mostly more negative than the measured ones.", "threshold_shift_of_all_cells_V": {"mean": -0.697, "standard_error": 0.066, "cells": 127, "mean_from_the_stack_with_no_layer": -0.438}, "r2SCAN": {"vacuum_step_hafnia_less_silica_eV": -1.687, "slab_gap_eV": 2.805, "highest_filled_state_shares": {"O": 0.95, "Si": 0.04, "Hf": 0.0, "La": 0.0, "Po": 0.0}, "lowest_empty_state_shares": {"O": 0.47, "Si": 0.01, "Hf": 0.04, "La": 0.03, "Po": 0.44}, "threshold_shift_V": 0.061, "largest_force_left_eV_per_angstrom": 0.654, "dopants": {"La": {"effective_coordination_number": 5.89, "oxygen_bond_angstrom": 2.467, "share_of_its_oxygens_on_Si": 0.21, "share_of_its_oxygens_on_Hf": 0.5}, "Po": {"effective_coordination_number": 3.98, "oxygen_bond_angstrom": 2.123, "share_of_its_oxygens_on_Si": 0.43, "share_of_its_oxygens_on_Hf": 0.38}}, "Si_O_Si_bridges": 44, "oxygens_on_one_Si": 10, "O_O_bonds": 0}, "structure_from_the_learned_potentials": {"cell_angstrom": [10.5, 10.5, 30.0], "elements": "O Si O O O O O O O O O O O Si Si Si O O Si Si O O O O Si Si O Si Si O Si O Si O O O O Si O Si Si O O O Si O O O O O Si O O O O O O O Si O Si O Si O O Si Si Si Si O O O O Hf O O O Hf O O O Hf O O Hf O O Hf Hf O O Hf O O O O Hf O O O O Hf Hf O Hf O Hf Hf O Hf O O O Hf O O Hf O O Hf O O O Hf Hf O Hf O O O O Hf Hf O O Hf O O O O O Hf O O O O O La La Po O O O O Po O Po O O Po Po O O O O Po O", "tags": "10011000111011110011001000001110011011000111110101101001111000011100110012112122211122112221111112212122222121121222112122112111221221122111222111111111111111111111111", "positions_angstrom": [[4.184, 5.192, 16.718], [8.002, 7.991, 6.251], [7.133, 3.147, 7.622], [8.06, 6.483, 9.692], [10.073, 6.971, 12.676], [8.863, 3.274, 5.714], [6.727, 7.056, 5.864], [1.797, 2.548, 8.701], [8.196, 2.642, 12.221], [7.566, 7.197, 13.306], [0.873, 8.984, 11.45], [3.029, 1.208, 6.787], [10.182, 0.782, 12.144], [5.155, 10.168, 12.314], [9.799, 2.35, 12.038], [0.975, 7.436, 12.005], [7.755, 9.486, 5.589], [6.931, 1.698, 5.365], [5.025, 4.985, 11.761], [8.693, 2.066, 17.134], [6.109, 5.636, 7.997], [7.339, 0.576, 7.726], [10.442, 2.886, 10.638], [2.779, 5.827, 8.603], [5.842, 5.8, 6.41], [6.678, 1.872, 8.492], [9.803, 2.257, 8.17], [6.895, 0.259, 6.167], [4.573, 8.779, 9.597], [1.36, 6.389, 10.847], [8.952, 8.05, 13.246], [10.271, 7.116, 8.382], [10.006, 3.238, 6.851], [9.097, 1.942, 18.772], [5.612, 3.473, 12.117], [5.298, 10.439, 6.169], [6.034, 5.308, 10.534], [6.695, 2.307, 11.68], [10.113, 4.796, 7.297], [2.876, 5.554, 7.003], [8.895, 7.682, 9.041], [6.9, 2.06, 10.08], [0.048, 3.172, 13.24], [5.061, 9.769, 10.77], [6.003, 7.363, 13.626], [4.199, 9.113, 17.325], [8.03, 8.326, 7.836], [3.575, 5.133, 11.022], [1.516, 6.285, 6.418], [3.663, 0.196, 12.754], [10.018, 9.912, 11.052], [4.183, 9.732, 8.335], [6.157, 0.942, 12.413], [0.881, 2.665, 6.202], [4.234, 6.1, 6.279], [5.57, 8.916, 13.282], [2.106, 7.63, 13.175], [3.396, 7.802, 10.153], [2.813, 6.273, 10.135], [3.01, 3.944, 6.81], [10.464, 6.344, 6.958], [6.355, 4.455, 5.595], [4.367, 0.51, 7.372], [8.914, 9.312, 12.283], [9.252, 8.929, 9.961], [6.482, 6.313, 9.397], [2.219, 2.569, 7.121], [7.271, 3.165, 6.009], [0.368, 1.955, 9.356], [5.8, 7.777, 9.34], [9.401, 7.14, 5.952], [5.075, 1.674, 8.275], [5.703, 7.61, 19.152], [9.21, 10.171, 24.207], [3.902, 2.032, 20.99], [0.529, 10.111, 20.772], [5.71, 8.707, 22.814], [9.246, 5.954, 20.496], [2.21, 0.93, 22.627], [2.211, 3.456, 22.815], [7.461, 0.964, 24.583], [7.56, 8.642, 19.333], [0.482, 4.779, 20.85], [9.25, 9.769, 19.082], [7.459, 7.589, 23.103], [3.959, 6.215, 24.575], [7.368, 4.869, 20.74], [9.401, 7.668, 16.593], [2.211, 10.172, 24.208], [3.962, 9.023, 24.635], [9.208, 0.925, 22.624], [5.729, 0.889, 20.506], [6.25, 5.034, 18.426], [1.889, 4.64, 18.783], [0.346, 6.18, 15.998], [7.57, 7.349, 20.951], [7.459, 3.466, 19.295], [3.961, 0.965, 24.578], [2.211, 8.705, 22.816], [6.294, 10.277, 18.656], [5.711, 6.181, 22.622], [2.238, 5.866, 20.455], [3.96, 2.34, 23.108], [9.21, 3.45, 22.819], [5.71, 4.924, 24.204], [7.457, 3.775, 24.633], [3.959, 7.591, 23.105], [0.443, 3.404, 19.329], [7.459, 9.023, 24.63], [3.875, 8.517, 19.3], [5.777, 2.356, 19.157], [0.462, 3.772, 24.633], [7.587, 2.131, 20.953], [5.711, 10.174, 24.207], [9.212, 8.702, 22.815], [0.458, 6.213, 24.583], [9.211, 0.654, 20.538], [3.945, 7.302, 21.018], [9.214, 6.174, 22.622], [2.258, 0.793, 20.486], [2.205, 6.179, 22.625], [3.961, 3.774, 24.633], [9.23, 7.261, 18.863], [0.494, 8.641, 19.278], [0.46, 7.585, 23.109], [4.389, 1.236, 16.834], [5.7, 6.054, 20.468], [4.07, 4.895, 20.264], [0.461, 9.022, 24.635], [7.46, 6.216, 24.575], [5.597, 6.989, 15.17], [2.21, 4.923, 24.206], [7.459, 2.337, 23.109], [0.404, 7.315, 20.922], [2.244, 7.324, 19.061], [0.461, 2.337, 23.107], [5.71, 3.457, 22.813], [0.393, 2.113, 20.929], [4.127, 10.087, 20.511], [5.204, 6.292, 12.723], [5.713, 0.931, 22.626], [9.21, 4.922, 24.207], [0.458, 0.962, 24.579], [3.643, 4.556, 13.703], [10.048, 2.818, 16.56], [9.258, 4.5, 19.023], [0.466, 8.657, 17.239], [3.864, 3.411, 18.374], [2.863, 6.36, 15.248], [2.71, 0.06, 16.82], [2.118, 1.286, 14.757], [1.543, 4.138, 15.107], [7.54, 8.536, 17.166], [0.234, 0.411, 9.801], [6.275, 5.133, 16.326], [8.156, 0.715, 16.47], [6.251, 10.145, 16.656], [7.506, 3.166, 17.153], [7.411, 10.089, 20.81], [9.951, 4.506, 15.246], [2.284, 3.055, 13.523], [1.957, 1.971, 18.836], [2.223, 9.85, 18.955], [9.343, 8.426, 14.768], [8.299, 5.856, 16.282], [1.938, 9.936, 13.557], [2.862, 9.14, 15.178]]}, "structure_after_r2SCAN": {"cell_angstrom": [10.5, 10.5, 30.0], "elements": "O Si O O O O O O O O O O O Si Si Si O O Si Si O O O O Si Si O Si Si O Si O Si O O O O Si O Si Si O O O Si O O O O O Si O O O O O O O Si O Si O Si O O Si Si Si Si O O O O Hf O O O Hf O O O Hf O O Hf O O Hf Hf O O Hf O O O O Hf O O O O Hf Hf O Hf O Hf Hf O Hf O O O Hf O O Hf O O Hf O O O Hf Hf O Hf O O O O Hf Hf O O Hf O O O O O Hf O O O O O La La Po O O O O Po O Po O O Po Po O O O O Po O", "tags": "10011000111011110011001000001110011011000111110101101001111000011100110012112122211122112221111112212122222121121222112122112111221221122111222111111111111111111111111", "positions_angstrom": [[4.49, 5.52, 16.535], [8.002, 7.991, 6.251], [7.133, 3.147, 7.622], [8.041, 6.494, 9.699], [10.164, 7.205, 12.714], [8.863, 3.274, 5.714], [6.727, 7.056, 5.864], [1.797, 2.548, 8.701], [8.276, 2.643, 12.211], [7.699, 7.512, 13.361], [0.953, 9.176, 11.49], [3.029, 1.208, 6.787], [10.403, 0.918, 12.174], [5.176, 10.306, 12.176], [9.889, 2.456, 12.065], [1.086, 7.632, 12.029], [7.755, 9.486, 5.589], [6.931, 1.698, 5.365], [4.977, 5.1, 11.959], [9.13, 2.71, 16.992], [6.109, 5.636, 7.997], [7.339, 0.576, 7.726], [10.499, 2.975, 10.631], [2.779, 5.827, 8.603], [5.842, 5.8, 6.41], [6.678, 1.872, 8.492], [9.803, 2.257, 8.17], [6.895, 0.259, 6.167], [4.652, 8.802, 9.561], [1.405, 6.553, 10.884], [9.075, 8.353, 13.23], [10.271, 7.116, 8.382], [10.006, 3.238, 6.851], [9.566, 2.601, 18.61], [5.77, 3.603, 12.052], [5.298, 10.439, 6.169], [5.885, 5.515, 10.615], [6.767, 2.404, 11.645], [10.113, 4.796, 7.297], [2.876, 5.554, 7.003], [8.895, 7.682, 9.041], [6.962, 2.083, 10.06], [0.096, 3.369, 13.21], [5.278, 9.791, 10.673], [6.122, 7.664, 13.597], [4.622, 9.705, 17.142], [8.03, 8.326, 7.836], [3.522, 5.225, 11.109], [1.516, 6.285, 6.418], [3.6, 0.228, 12.357], [10.069, 10.008, 11.006], [4.183, 9.732, 8.335], [6.137, 1.082, 12.379], [0.881, 2.665, 6.202], [4.234, 6.1, 6.279], [5.595, 9.163, 13.254], [2.201, 7.878, 13.197], [3.479, 7.847, 10.163], [2.844, 6.342, 10.127], [3.01, 3.944, 6.81], [10.464, 6.344, 6.958], [6.355, 4.455, 5.595], [4.367, 0.51, 7.372], [8.93, 9.565, 12.21], [9.352, 8.883, 9.99], [6.453, 6.335, 9.401], [2.219, 2.569, 7.121], [7.271, 3.165, 6.009], [0.364, 2.025, 9.351], [5.842, 7.817, 9.196], [9.401, 7.14, 5.952], [5.075, 1.674, 8.275], [6.148, 8.252, 19.015], [9.662, 10.869, 24.078], [4.339, 2.716, 20.826], [0.997, 10.772, 20.611], [6.162, 9.406, 22.685], [9.677, 6.62, 20.394], [2.662, 1.629, 22.498], [2.663, 4.154, 22.686], [7.913, 1.663, 24.454], [7.993, 9.313, 19.214], [0.915, 5.458, 20.756], [9.69, 10.43, 18.959], [7.912, 8.287, 22.975], [4.411, 6.913, 24.446], [7.79, 5.547, 20.593], [9.751, 8.152, 16.529], [2.663, 10.871, 24.08], [4.414, 9.721, 24.506], [9.66, 1.623, 22.495], [6.18, 1.548, 20.385], [6.601, 5.654, 18.268], [2.321, 5.325, 18.693], [0.653, 6.585, 15.962], [8.016, 8.033, 20.828], [7.901, 4.129, 19.162], [4.413, 1.663, 24.45], [2.663, 9.404, 22.687], [6.684, 10.906, 18.517], [6.163, 6.88, 22.493], [2.67, 6.562, 20.343], [4.412, 3.038, 22.979], [9.662, 4.149, 22.69], [6.163, 5.622, 24.075], [7.909, 4.473, 24.505], [4.411, 8.29, 22.976], [0.882, 4.091, 19.236], [7.911, 9.721, 24.501], [4.336, 9.19, 19.15], [6.253, 2.98, 19.016], [0.914, 4.47, 24.505], [8.061, 2.816, 20.807], [6.163, 10.872, 24.078], [9.664, 9.4, 22.687], [0.91, 6.911, 24.455], [9.667, 1.324, 20.419], [4.384, 8.01, 20.881], [9.666, 6.873, 22.494], [2.698, 1.457, 20.35], [2.657, 6.878, 22.496], [4.413, 4.472, 24.504], [9.63, 7.898, 18.738], [0.932, 9.296, 19.112], [0.912, 8.284, 22.98], [4.829, 1.796, 16.664], [6.124, 6.729, 20.366], [4.499, 5.59, 20.182], [0.913, 9.72, 24.506], [7.912, 6.914, 24.446], [5.802, 7.41, 15.19], [2.662, 5.622, 24.078], [7.911, 3.036, 22.98], [0.844, 7.994, 20.764], [2.703, 8.0, 18.922], [0.913, 3.035, 22.979], [6.162, 4.155, 22.684], [0.828, 2.782, 20.812], [4.554, 10.771, 20.346], [5.325, 6.536, 12.784], [6.165, 1.629, 22.498], [9.663, 5.621, 24.078], [0.91, 1.661, 24.45], [4.05, 4.641, 13.482], [10.438, 3.494, 16.34], [9.692, 5.17, 18.909], [0.83, 9.199, 17.077], [4.28, 4.009, 18.353], [3.147, 6.764, 15.177], [3.164, 0.617, 16.632], [2.465, 1.82, 14.315], [1.754, 4.803, 14.547], [7.954, 9.163, 17.049], [0.173, 0.484, 9.784], [6.601, 5.633, 16.212], [8.562, 1.362, 16.339], [6.689, 10.778, 16.521], [7.935, 3.799, 17.024], [7.856, 10.77, 20.681], [10.239, 5.08, 14.987], [2.412, 3.462, 13.088], [2.352, 2.632, 18.716], [2.663, 10.526, 18.738], [9.62, 8.854, 14.661], [8.577, 6.413, 16.102], [1.995, 10.266, 13.486], [3.119, 9.643, 15.058]]}, "run_times": ["melt and quench of 2 cells with the learned potential PET-MAD, 64 runs (167 atoms): 2,121 to 5,614 s each on 4 vCPUs (AMD EPYC, Intel Xeon).", "r²SCAN relaxation, 128 runs (167 atoms): 525 to 2,650 s each on 16 vCPUs (AMD EPYC, Intel Xeon).", "HSE06 single point, 4 runs (167 atoms): 605 to 1,013 s each on 16 vCPUs (AMD EPYC)."]}